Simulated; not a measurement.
{"formula": "TiVO4", "space_group": "Cm", "property": "dielectric response", "method": {"name": "r²SCAN+U (U = 1.4 eV on Ti and 1 eV on V) finite displacements for the vibrations and the Born charges, by forces and Berry phases, and HSE06 perturbation theory for the electronic permittivity, at 0 K, in its magnetic order", "program": "dft", "known_error": "In our tests of this method on magnetic insulators in which HSE06 gave a value, most of them with a U, the electronic permittivity was typically 5% from the measured one (12 crystals, whose mean errors reached 10%), and the static one typically 7% (15, many measured at room temperature, whose mean errors reached 21%)."}, "notes": ["Perturbation theory here doesn't take r²SCAN with spin, so the electronic permittivity is HSE06's, on the same structure.", "The indices and the reflectance, at normal incidence, hold well below the gap and above the vibrations, and the polarisability is by Clausius and Mossotti's relation. A single permittivity is a mean over directions, and the single index and the reflectance follow from the mean electronic permittivity. The principal indices are listed lowest first, and the birefringence is their spread.", "Tensors have x along a and y in the plane of a and b, and a Born tensor is that of the atom at its site's listed position, with a row for each direction of the field. An element's sites are numbered in the structure's order.", "The listed frequencies are harmonic, at Γ and transverse, with each degenerate set given once. Stability away from Γ wasn't calculated.", "The static permittivity is for a cell that keeps its shape, so it leaves out any part from a piezoelectric strain.", "The remaining notes are on the crystal's structure and ground state.", "r²SCAN+U can choose the wrong magnetic order, or give one to a crystal that really has none.", "A U can give moments to a compound with one d electron that really has none, as it does the metal SrVO₃, and VO₂, whose ions really pair."], "caution": "Some of these results are doubtful; see the notes after them.", "structure": {"cell": {"a": 10.226, "b": 3.829, "c": 3.694, "beta": 110.49}, "sites": [["Ti", "2a", 0, 0, 0], ["V", "2a", 0.263, 0, 0.7097], ["O", "2a", 0.0526, 0, 0.5463], ["O", "2a", 0.223, 0, 0.214], ["O", "2a", 0.4612, 0, 0.9515], ["O", "2a", 0.8012, 0, 0.7953]], "relaxed_in": "r²SCAN+U (U = 1.4 eV on Ti and 1 eV on V)", "starting_structure": "a calculated one from the Materials Project"}, "values": {"static_permittivity": 26.4, "electronic_permittivity": 5.42, "ionic_permittivity": 21.0, "refractive_index": 2.33, "principal_refractive_indices": [2.193, 2.318, 2.467], "birefringence": 0.274, "reflectance_below_the_gap": 0.159, "electronic_polarisability_Å3_per_formula_unit": 9.64, "static_permittivity_tensor": [[16.4, 0, 1.5], [0, 28.2, 0], [1.5, 0, 34.7]], "electronic_permittivity_tensor": [[4.83, 0, 0.17], [0, 5.37, 0], [0.17, 0, 6.06]], "born_charges_e": [{"site": "Ti", "mean": 5.87, "tensor": [[5.02, 0, -0.33], [0, 5.9, 0], [0.37, 0, 6.69]]}, {"site": "V", "mean": 5.18, "tensor": [[4.21, 0, 0.65], [0, 5.0, 0], [0, 0, 6.34]]}, {"site": "O1", "mean": -2.95, "tensor": [[-2.79, 0, 0.89], [0, -1.0, 0], [0.85, 0, -5.07]]}, {"site": "O2", "mean": -2.75, "tensor": [[-2.12, 0, 0.03], [0, -0.97, 0], [0.3, 0, -5.16]]}, {"site": "O3", "mean": -2.81, "tensor": [[-2.28, 0, -0.7], [0, -4.63, 0], [-0.8, 0, -1.52]]}, {"site": "O4", "mean": -2.54, "tensor": [[-2.04, 0, -0.55], [0, -4.31, 0], [-0.72, 0, -1.28]]}], "infrared_active_frequencies_cm-1": [174, 184, 220, 222, 287, 310, 348, 404, 451, 472, 516, 545, 585, 627, 698], "permittivity_that_each_adds": [1.46, 0.77, 0.91, 0.14, 5.76, 3.19, 1.12, 0.94, 2.8, 1.71, 1.65, 0.05, 0.33, 0.01, 0.18], "other_optical_frequencies_cm-1": [], "highest_polar_longitudinal_frequency_cm-1": 934}, "ground_state": {"method": "r²SCAN+U", "program": "dft", "energy_above_hull_meV_per_atom": 28, "magnetic_order": "ferromagnetic"}, "notes_on_the_results": {"notes": ["Of the 21.0 that the ions add to the mean permittivity, 5.76 comes from the vibration at 287 cm⁻¹ (kinetic energy 60% O and 30% Ti), 3.19 from that at 310 cm⁻¹ (65% O and 30% V) and 2.80 from that at 451 cm⁻¹ (92% O). The lowest vibration that adds 0.1 or more is at 174 cm⁻¹ (55% Ti, 29% V and 16% O), and adds 1.46. The polar vibrations' mean frequency, weighted by what each adds and taken over inverse squares, is 296 cm⁻¹.", "The lowest optical vibration's kinetic energy is 55% Ti, 29% V and 16% O, and the highest one's 93% O.", "Where the gap without exact exchange is narrow or closed, as it is here, HSE06's electronic permittivity can be far off.", "For comparison, the crystal was relaxed again and calculated wholly in PBEsol, with a U of 2.4 eV on V. Its volume there is 0.9% smaller. Its gap on the k-mesh is then 0.85 eV. That gives a mean electronic permittivity of 7.25 and a static one of 31.8, with the lowest vibration at 155 cm⁻¹. That relaxation, and any run in PBEsol with phonons or Berry phases, count in this record's times, but not in its values.", "The remaining notes are on the crystal's structure and ground state.", "Another structure of this formula, one from Alexandria in space group C2/m, lies 23 meV per atom below the crystal."]}, "run_times": {"this_property": ["r²SCAN+U finite-difference Γ-point phonons with their ground state (6 atoms, 336 k-points, spin-polarised): 5.0 min on 16 vCPUs (AMD EPYC).", "r²SCAN+U single point with Berry-phase polarisation, 25 runs (6 atoms, 10×10×10 k-mesh, spin-polarised): 39 to 83 s each on 16 vCPUs, summing to 24 min.", "HSE06 single point (6 atoms, 120 k-points, spin-polarised): 15 min on 16 vCPUs (AMD EPYC).", "HSE06 DFPT permittivity and Born charges with their ground state (6 atoms, 120 k-points, further k-points of its own for the field's response, spin-polarised): 2.2 min on 16 vCPUs (AMD EPYC).", "PBEsol+U single point, 6 runs (6 atoms, spin-polarised): from 5 s (75 k-points, light settings) to 22 s (576 k-points) on 4 vCPUs (AMD EPYC), summing to 71 s.", "PBEsol+U search for the lowest filling of the orbitals, 2 runs (6 atoms, 32 k-points, spin-polarised, light settings): 3 to 11 s each on 4 vCPUs (AMD EPYC).", "PBEsol+U relaxation (6 atoms, 256 k-points, spin-polarised, 7 steps): 26 s on 4 vCPUs (AMD EPYC).", "PBEsol+U single point with band energies (6 atoms, 540 k-points, bands at 433 k-points, spin-polarised): 41 s on 16 vCPUs (AMD EPYC).", "PBEsol+U single point with band energies, 2 runs (6 atoms, 540 k-points, spin-polarised): 17 s (bands at 15 k-points) and 18 s (bands at 32 k-points) on 4 vCPUs (AMD EPYC).", "PBEsol+U DFPT Γ-point phonons, permittivity and Born charges with their ground state (6 atoms, 336 k-points, 384-point k-mesh for the field's response in a reduced basis, 1,120-point k-mesh for the sum of the electric susceptibility, spin-polarised): 4.0 min on 16 vCPUs (AMD EPYC).", "Together these used 14 vCPU-hours."]}}